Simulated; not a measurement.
{"formula": "Hf5S8", "space_group": "C2/m", "property": "surface energy and work function", "of": {"face": "(2 0 -1)", "termination": "half a plane of Hf, with 4 S at 1.52 Å beneath it as cut"}, "method": {"name": "r²SCAN on a slab", "program": "dft", "known_error": "In our r²SCAN tests, work functions were 0.2 eV too low on average and up to 0.7 (37 faces of 16 crystals), and five elements' mean surface energies within 21% of measurement; compounds' are untested."}, "notes": ["The surface stress is rough: in our test on one face of a metal, it went from 0.8 to 1.9 N/m with the mesh and the thickness.", "The cut leaves half of one plane on each side, and a face that ends in a whole plane can have very different values.", "The cut breaks 6.7 Hf–S (2.56 to 2.57 Å) and 2.2 Hf–Hf (3.09 Å) bonds per nm², for the two new faces together.", "The slab is bare and stoichiometric. A learned potential (PET-OMat) chose its cut and starting positions, from which r²SCAN relaxed it. A reconstruction may have been missed, and no other thickness was tried.", "The values leave out spin–orbit coupling."], "structure": {"cell": {"a": 12.107, "b": 7.203, "c": 8.622, "beta": 133.84}, "sites": [["Hf", "2a", 0, 0, 0], ["Hf", "4h", 0, 0.2611, 0.5], ["Hf", "4i", 0.2586, 0, 0.0077], ["S", "4i", 0.0353, 0, 0.3305], ["S", "4i", 0.4574, 0, 0.6657], ["S", "8j", 0.2084, 0.2478, 0.1707]], "relaxed_in": "r²SCAN", "starting_structure": "a guess, made by putting other elements into another crystal's structure, and relaxing or resizing it with learned potentials", "slab": {"atoms": 52, "thickness_A": 12.1, "surface_cell": {"a": 7.19, "b": 12.47, "gamma": 90.1}}}, "values": {"surface_energy_J_per_m2": 0.67, "work_function_eV": 3.61, "tensile_surface_stress_averaged_over_directions_N_per_m": -0.7, "outer_atoms_move_out_from_slab_middle_A": {"Hf": -0.44}}, "ground_state": {"method": "r²SCAN", "program": "dft", "energy_above_hull_meV_per_atom": 29, "magnetic_order": "none"}, "notes_on_the_results": {"notes": ["Another cut of this face gives 0.72 J/m², as the mean of its two sides.", "The remaining notes are on the crystal's structure and ground state.", "The crystal lies 29 meV per atom above another structure of this formula, one built by analogy with a form of InHf₄S₈, in space group R-3m."]}, "run_times": {"this_property": ["The learned potential PET-OMat, first guess at the structure, which DFT may not use (13 atoms): 7 s on 4 vCPUs (Intel Xeon).", "The learned potential PET-OMat, screening and relaxations of candidate slabs, 3 runs (at most 112 atoms): from 58 s (1 face) to 4.7 min (13 faces) on 16 vCPUs, summing to 7.0 min.", "r²SCAN relaxation in a fixed cell, 4 runs (cell with vacuum): from 33 s (26 atoms, 36 k-points, 6 steps) to 1.8 min (52 atoms, 18 k-points, 7 steps) on 16 vCPUs (AMD EPYC), summing to 4.2 min.", "r²SCAN single point, 8 runs: from 27 s (13 atoms, 704 k-points) to 1.8 min (52 atoms, 40 k-points, cell with vacuum) on 16 vCPUs, summing to 8.0 min.", "Together these used 5.1 vCPU-hours.", "These runs were for 4 cuts of its faces together."]}}